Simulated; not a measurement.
{"formula": "Ba6Ag2In", "space_group": "Immm", "property": "magnetic moments under pressure", "method": {"name": "r²SCAN, from cells of slightly less and more volume with the shape and atoms relaxed, at 0 K", "program": "dft", "known_error": "In our tests of r²SCAN on three strongly magnetic metals, the net moment's fall with pressure was within 12% of the measured one in two of them, but three times too small in YFe₂, and in 29 crystals whose d ln m/d ln V was 1 or more, another meta-GGA found no magnetic order in half, and typically differed by a factor of two in the rest."}, "notes": ["The remaining notes are on the crystal's structure and ground state.", "r²SCAN can give a metal moments that are too large, or that the real one lacks, and can choose the wrong order."], "structure": {"cell": {"a": 11.088, "b": 11.895, "c": 12.137}, "sites": [["Ba", "8l", 0, 0.3203, 0.2454], ["Ba", "8m", 0.1894, 0, 0.1606], ["Ba", "8n", 0.2772, 0.3286, 0], ["Ag", "4g", 0, 0.1778, 0], ["Ag", "4i", 0, 0, 0.3827], ["In", "2b", 0, 0.5, 0.5], ["In", "2d", 0.5, 0, 0.5]], "relaxed_in": "r²SCAN", "starting_structure": "a calculated one from the Alexandria database"}, "values": {"log_moment_slope_with_log_volume": 1.7, "hydrostatic_bulk_modulus_GPa": 15.3}, "ground_state": {"method": "r²SCAN", "program": "dft", "energy_above_hull_meV_per_atom": 12, "magnetic_order": "ferromagnetic"}, "notes_on_the_results": {"notes": ["With 2% less and more volume (steps of 0.02 in ln V), and the shape and atoms relaxed, in the same magnetic order, the pressure changes by +0.32 and −0.30 GPa, which is a bulk modulus of 15.3 GPa. Each 1% of volume changes a by 0.30%, b by 0.41% and c by 0.29%.", "The integral of the spin density's size, which is 0.27 μB per atom, changes by −3.53% when squeezed and by +3.28% when stretched, so d ln m/d ln V is 1.70. The net moment changes by +0.044 and −0.043 μB per formula unit."]}, "run_times": {"this_property": ["r²SCAN relaxation in a fixed cell, 6 runs (18 atoms, 108 k-points, spin-polarised): from 70 s (2 steps) to 7.8 min (3 steps) on 16 vCPUs, summing to 17 min."]}}